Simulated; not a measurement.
{"formula": "Cu3SbS4", "space_group": "I-42m", "property": "barrier to an atom's migration", "of": {"atom": "Cu", "mechanism": "vacancy", "path": "the easiest that leads in all three directions"}, "method": {"name": "r²SCAN in a supercell, on paths from nudged elastic bands in the learned potential PET-MAD", "program": "The DFT code, with UPET 0.3.1 and ASE 3.30 for the paths", "known_error": "For vacancies in eight pure metals in our tests, plain r²SCAN missed measured barriers by 0.12 eV on average."}, "notes": ["The barrier is the least energy, above the lowest form of one isolated vacancy, at which the hops that were found join into one network in three directions. The energy to make the vacancy, its binding to other defects, and zero-point motion are left out.", "The supercell has 64 atoms and repeats every 10.7 Å, with the crystal's lattice held. The vacancy is neutral, since the crystal comes out as a metal. If the real one has a gap, its vacancy may be charged, and have another barrier.", "The potential's own figures, the neighbours at the saddle and the size corrections come from structures that the learned potential PET-MAD relaxed and DFT didn't. The potential was trained on r²SCAN.", "Each energy has its own size correction, for the strain between the defect and its periodic copies, which the potential finds in a cell of 320 atoms.", "An element's sites are numbered in the order in which the structure lists them.", "The search follows a limited number of forms and hops, and can miss a lower path.", "Fixed settings of the search for hops, unless a run says otherwise: BFGS relaxes the defect's forms to 0.015 eV/Å or for 150 steps, whichever comes first. Each hop is first relaxed halfway along, in up to 5 of the roomiest ways past the atoms in between. Only hops that may bear on a barrier, and a few more, get a band, by one of those ways. Another way gets one only if its middle lies below that band's top, so a lower way can be missed. A band starts with 5 to 9 images between its ends, and has springs of 1 eV/Å² and the improved tangent. FIRE moves it to 0.3 eV/Å or for 25 steps, and then, with its top image climbing and looser limits for the others, to 0.04 eV/Å or for 80 steps. A band that passes a resting place is split there. A top image that hasn't settled is then moved on its own, by BFGS. A hop is given up if its ends relax to other places, if over 0.12 eV/Å is left on its top image, or if an atom jumps over 2.2 Å between images. In a larger cell BFGS relaxes each form and saddle to 0.01 eV/Å or for 110 steps, with a saddle kept from moving along its band. Any band still running 120 minutes into the search is stopped, and so is any relaxation at 180 minutes.", "Fixed settings of DFT's correction of a hop: it takes up to 10 quasi-Newton steps, which start from the potential's force constants and move no atom over 0.2 Å. They end once the next is predicted to change the energy by under 0.02 eV, or 0.06 after the last that is allowed, and that change is added. A saddle whose first forces reach 0.15 eV/Å (rms) is also tested by a step off it, if any step is left.", "The values leave out spin–orbit coupling.", "The remaining notes are on the crystal's structure and ground state.", "r²SCAN puts Cu's and Ag's filled d levels too high, so such a compound's gap is typically 0.6 to 1.1 eV too narrow, and can close."], "structure": {"cell": {"a": 5.373, "c": 10.735}, "sites": [["Cu", "2a", 0, 0, 0], ["Cu", "4d", 0, 0.5, 0.25], ["Sb", "2b", 0, 0, 0.5], ["S", "8i", 0.2383, 0.2383, 0.1317]], "relaxed_in": "r²SCAN", "starting_structure": "a measured one from the Crystallography Open Database"}, "values": {"barrier_in_all_three_directions_eV": 0.97, "hops_calculated_in_DFT": [{"between": "Cu1 and Cu2", "length_Å": 3.8, "direction": "along ⟨201⟩", "saddle_above_the_lowest_form_eV": 0.97}], "energy_above_the_lowest_form_eV": {"Cu1": 0.0, "Cu2": 0.02}, "neighbours_of_the_moving_atom": {"at_the_limiting_saddle": "3 S at 2.18 to 2.40 Å, 2 more S at 3.02 Å and 1 Sb at 3.20 Å", "nearest_other_atom_there": "Cu at 2.56 Å", "nearest_S_there_had_they_not_moved": "1.97 to 2.47 Å", "nearest_S_when_it_is_on_its_lattice_site": "4 at 2.29 Å"}, "size_correction_in_the_barrier_eV": 0.0, "by_the_learned_potential_alone": {"barrier_in_all_three_directions_eV": 1.02, "energies_along_the_limiting_hop_without_size_correction_eV": [0.0, 0.19, 0.46, 0.87, 1.03, 0.86, 0.47, 0.23, 0.05], "limiting_hop_bows_by_Å": 0.8}}, "ground_state": {"method": "r²SCAN", "program": "dft", "energy_above_hull_meV_per_atom": 15, "magnetic_order": "none"}, "notes_on_the_results": {"notes": ["As the potential relaxes it, without DFT, the vacancy is lowest at Cu1. It is 0.05 eV higher at Cu2.", "For the lowest vacancy, the limiting saddle and the other form, DFT's energy is that of a structure which the potential relaxed and DFT didn't, since DFT's forces on it were already small.", "On the potential's vacancy and saddle, r²SCAN found forces of 0.03 eV/Å (rms), for which the change from relaxing, under 0.02 eV, was only estimated.", "Of 5 candidate hops, the potential has a finished band for each. With no correction for the cell's size, it has the limiting hop's top at 1.03 eV. The lowest hops that this calculation left to the potential are one from Cu2 to Cu2, of 3.80 Å along ⟨110⟩, with its top at 1.03 eV; one from Cu1 to Cu1, of 5.37 Å along a, at 1.28 eV; one from Cu2 to Cu2, of 5.37 Å along c, at 1.35 eV.", "The easiest path, which crosses the crystal in the ab plane, takes 0.93 eV, by a calculation that rests partly on structures which only the potential relaxed.", "In the supercell the potential has 1.03 eV for the saddle that limits its own easiest path, and on the same structures, with no atom moved, a second potential, PET-OMat, has 0.88 eV."]}, "run_times": {"this_property": ["The learned potential PET-MAD, relaxations and nudged elastic bands for a vacancy's hops, then single points of the smaller cell in PET-OMat (63 atoms, at least 5 paths, minima and saddles relaxed again with 319 atoms): 2.2 min on 16 vCPUs (Intel Xeon).", "The learned potential PET-MAD, finite-difference Hessian to precondition DFT's steps, 3 runs (63 atoms): 37 to 68 s each on 4 vCPUs, summing to 2.9 min.", "r²SCAN single point, 3 runs (63 atoms, 75 k-points): 61 s to 3.9 min each on 16 vCPUs (AMD EPYC), summing to 6.3 min.", "Together these used 2.5 vCPU-hours."]}}